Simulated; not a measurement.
{"formula": "Pb4ZrTi3O12", "space_group": "I4mm", "property": "shifts of the vibrations at Γ with pressure", "method": {"name": "harmonic modes at Γ, from force constants by perturbation theory in r²SCAN, in cells with 2% less and more volume, with the shape and atoms relaxed", "program": "The DFT code, with our own scripts for the modes and their slopes", "known_error": "In our tests on 14 insulators without moments, half of 62 measured slopes, all under 10 cm⁻¹ per GPa, were met within 0.4, and nine in ten within 1.1."}, "notes": ["A Grüneisen parameter is −d ln ν/d ln V, and a slope is that times the frequency over the bulk modulus, both at zero pressure and 0 K.", "Under 50 cm⁻¹ neither a Grüneisen parameter nor a slope counts as a value, since a small error in the forces can change them much.", "In our tests, two codes' Grüneisen parameters differed by up to 0.15 for lines above 170 cm⁻¹, and mostly by up to 0.4 for those from 90 to 150, and none under 90 was compared. For a line near 90 cm⁻¹ that pressure softens fast, they were −5.9 and −4.4.", "Polar modes are taken at their transverse frequencies.", "The vibrations are calculated without spin–orbit coupling, which can shift them with such heavy atoms.", "The remaining notes are on the crystal's structure and ground state.", "The gap in r²SCAN is typically 20 to 30% too narrow, by our tests."], "caution": "Some of these results are doubtful; see the notes after them.", "structure": {"cell": {"a": 7.869, "c": 8.669}, "sites": [["Pb", "8c", 0.241, 0.241, 0], ["Zr", "2a", 0, 0, 0.2853], ["Ti", "2a", 0, 0, 0.7703], ["Ti", "4b", 0, 0.5, 0.2744], ["O", "2a", 0, 0, 0.0594], ["O", "2a", 0, 0, 0.5675], ["O", "4b", 0, 0.5, 0.0734], ["O", "8d", 0.2482, 0, 0.8185], ["O", "8d", 0.2601, 0, 0.3261]], "relaxed_in": "r²SCAN", "starting_structure": "an ordered model of a disordered alloy, made by putting other elements into a structure from the Materials Project or the Crystallography Open Database and relaxing it with the learned potential PET-OMat"}, "values": {"highest_mode_slope_cm-1_per_GPa": 0.0, "highest_mode_gruneisen_parameter": 0.0, "least_gruneisen_parameter_of_modes_from_50_cm-1": null, "modes": [{"frequency_cm-1": 49, "symmetry": "A2", "allowed_in": "neither Raman nor infrared", "gruneisen_parameter": null, "slope_cm-1_per_GPa": null, "kinetic_energy_and_motion": "Pb 100%"}, {"frequency_cm-1": 58, "symmetry": "B2", "allowed_in": "Raman", "gruneisen_parameter": 1.0, "slope_cm-1_per_GPa": 1.0, "kinetic_energy_and_motion": "Pb 100%"}, {"frequency_cm-1": 59, "symmetry": "E", "allowed_in": "Raman and infrared", "gruneisen_parameter": -2.1, "slope_cm-1_per_GPa": -2.3, "kinetic_energy_and_motion": "Pb 92%"}, {"frequency_cm-1": 60, "symmetry": "A1", "allowed_in": "Raman and infrared", "gruneisen_parameter": null, "slope_cm-1_per_GPa": null, "kinetic_energy_and_motion": "Pb 83%"}, {"frequency_cm-1": 62, "symmetry": "B1", "allowed_in": "Raman", "gruneisen_parameter": -1.6, "slope_cm-1_per_GPa": -1.9, "kinetic_energy_and_motion": "Pb 86%"}, {"frequency_cm-1": 69, "symmetry": "E", "allowed_in": "Raman and infrared", "gruneisen_parameter": -0.3, "slope_cm-1_per_GPa": -0.3, "kinetic_energy_and_motion": "Pb 89%"}, {"frequency_cm-1": 77, "symmetry": "E", "allowed_in": "Raman and infrared", "gruneisen_parameter": -3.0, "slope_cm-1_per_GPa": -4.3, "kinetic_energy_and_motion": "O 48%, Pb 33%"}, {"frequency_cm-1": 79, "symmetry": "B2", "allowed_in": "Raman", "gruneisen_parameter": -0.9, "slope_cm-1_per_GPa": -1.3, "kinetic_energy_and_motion": "Pb 100%"}, {"frequency_cm-1": 106, "symmetry": "E", "allowed_in": "Raman and infrared", "gruneisen_parameter": -1.2, "slope_cm-1_per_GPa": -2.5, "kinetic_energy_and_motion": "O 89%"}, {"frequency_cm-1": 118, "symmetry": "A2", "allowed_in": "neither Raman nor infrared", "gruneisen_parameter": -3.0, "slope_cm-1_per_GPa": -6.7, "kinetic_energy_and_motion": "O 100%"}, {"frequency_cm-1": 155, "symmetry": "E", "allowed_in": "Raman and infrared", "gruneisen_parameter": -1.3, "slope_cm-1_per_GPa": -3.7, "kinetic_energy_and_motion": "Ti 78%"}, {"frequency_cm-1": 159, "symmetry": "A1", "allowed_in": "Raman and infrared", "gruneisen_parameter": -0.8, "slope_cm-1_per_GPa": -2.3, "kinetic_energy_and_motion": "Pb 34%, O 30%, Zr 23%"}, {"frequency_cm-1": 168, "symmetry": "B1", "allowed_in": "Raman", "gruneisen_parameter": null, "slope_cm-1_per_GPa": null, "kinetic_energy_and_motion": "Ti 45%, O 43%"}, {"frequency_cm-1": 185, "symmetry": "A1", "allowed_in": "Raman and infrared", "gruneisen_parameter": 4.14, "slope_cm-1_per_GPa": 14.3, "kinetic_energy_and_motion": "Zr 35%, O 30%, Ti 20%"}, {"frequency_cm-1": 195, "symmetry": "E", "allowed_in": "Raman and infrared", "gruneisen_parameter": 3.37, "slope_cm-1_per_GPa": 12.3, "kinetic_energy_and_motion": "O 92%"}, {"frequency_cm-1": 207, "symmetry": "E", "allowed_in": "Raman and infrared", "gruneisen_parameter": -2.08, "slope_cm-1_per_GPa": -8.1, "kinetic_energy_and_motion": "O 45%, Zr 37%, Ti 16%"}, {"frequency_cm-1": 227, "symmetry": "A1", "allowed_in": "Raman and infrared", "gruneisen_parameter": 0.11, "slope_cm-1_per_GPa": 0.5, "kinetic_energy_and_motion": "Ti 51%, O 41%"}, {"frequency_cm-1": 259, "symmetry": "E", "allowed_in": "Raman and infrared", "gruneisen_parameter": 0.42, "slope_cm-1_per_GPa": 2.0, "kinetic_energy_and_motion": "O 88%"}, {"frequency_cm-1": 274, "symmetry": "E", "allowed_in": "Raman and infrared", "gruneisen_parameter": 0.88, "slope_cm-1_per_GPa": 4.5, "kinetic_energy_and_motion": "O 92%"}, {"frequency_cm-1": 286, "symmetry": "E", "allowed_in": "Raman and infrared", "gruneisen_parameter": -0.22, "slope_cm-1_per_GPa": -1.2, "kinetic_energy_and_motion": "O 78%, Ti 21%"}, {"frequency_cm-1": 287, "symmetry": "B1", "allowed_in": "Raman", "gruneisen_parameter": 0.03, "slope_cm-1_per_GPa": 0.2, "kinetic_energy_and_motion": "O 100%"}, {"frequency_cm-1": 299, "symmetry": "E", "allowed_in": "Raman and infrared", "gruneisen_parameter": -0.05, "slope_cm-1_per_GPa": -0.3, "kinetic_energy_and_motion": "O 93%"}, {"frequency_cm-1": 316, "symmetry": "B2", "allowed_in": "Raman", "gruneisen_parameter": -0.77, "slope_cm-1_per_GPa": -4.6, "kinetic_energy_and_motion": "O 100%"}, {"frequency_cm-1": 320, "symmetry": "A1", "allowed_in": "Raman and infrared", "gruneisen_parameter": 0.15, "slope_cm-1_per_GPa": 0.9, "kinetic_energy_and_motion": "O 77%, Ti 20%"}, {"frequency_cm-1": 322, "symmetry": "B1", "allowed_in": "Raman", "gruneisen_parameter": -0.31, "slope_cm-1_per_GPa": -1.9, "kinetic_energy_and_motion": "O 89%"}, {"frequency_cm-1": 346, "symmetry": "A2", "allowed_in": "neither Raman nor infrared", "gruneisen_parameter": -0.57, "slope_cm-1_per_GPa": -3.7, "kinetic_energy_and_motion": "O 100%"}, {"frequency_cm-1": 372, "symmetry": "A1", "allowed_in": "Raman and infrared", "gruneisen_parameter": -1.29, "slope_cm-1_per_GPa": -9.0, "kinetic_energy_and_motion": "O 66%, Ti 31%"}, {"frequency_cm-1": 387, "symmetry": "E", "allowed_in": "Raman and infrared", "gruneisen_parameter": 0.62, "slope_cm-1_per_GPa": 4.5, "kinetic_energy_and_motion": "Ti 60%, O 26%"}, {"frequency_cm-1": 415, "symmetry": "E", "allowed_in": "Raman and infrared", "gruneisen_parameter": -0.27, "slope_cm-1_per_GPa": -2.1, "kinetic_energy_and_motion": "Ti 58%, O 35%"}, {"frequency_cm-1": 418, "symmetry": "E", "allowed_in": "Raman and infrared", "gruneisen_parameter": 0.68, "slope_cm-1_per_GPa": 5.3, "kinetic_energy_and_motion": "O 92%"}, {"frequency_cm-1": 450, "symmetry": "B1", "allowed_in": "Raman", "gruneisen_parameter": 1.58, "slope_cm-1_per_GPa": 13.3, "kinetic_energy_and_motion": "O 99%; stretches Ti–O"}, {"frequency_cm-1": 452, "symmetry": "E", "allowed_in": "Raman and infrared", "gruneisen_parameter": 0.06, "slope_cm-1_per_GPa": 0.5, "kinetic_energy_and_motion": "O 95%; stretches Ti–O"}, {"frequency_cm-1": 467, "symmetry": "B2", "allowed_in": "Raman", "gruneisen_parameter": -0.34, "slope_cm-1_per_GPa": -3.0, "kinetic_energy_and_motion": "O 100%"}, {"frequency_cm-1": 534, "symmetry": "E", "allowed_in": "Raman and infrared", "gruneisen_parameter": 0.37, "slope_cm-1_per_GPa": 3.7, "kinetic_energy_and_motion": "O 93%; stretches Ti–O"}, {"frequency_cm-1": 559, "symmetry": "A1", "allowed_in": "Raman and infrared", "gruneisen_parameter": -0.55, "slope_cm-1_per_GPa": -5.8, "kinetic_energy_and_motion": "O 87%"}, {"frequency_cm-1": 612, "symmetry": "A1", "allowed_in": "Raman and infrared", "gruneisen_parameter": -0.74, "slope_cm-1_per_GPa": -8.5, "kinetic_energy_and_motion": "O 86%; stretches Ti–O"}, {"frequency_cm-1": 647, "symmetry": "B1", "allowed_in": "Raman", "gruneisen_parameter": 0.36, "slope_cm-1_per_GPa": 4.3, "kinetic_energy_and_motion": "O 84%, Ti 16%; stretches Ti–O"}, {"frequency_cm-1": 713, "symmetry": "A1", "allowed_in": "Raman and infrared", "gruneisen_parameter": -1.34, "slope_cm-1_per_GPa": -17.9, "kinetic_energy_and_motion": "O 79%, Ti 21%; stretches Ti–O"}, {"frequency_cm-1": 760, "symmetry": "A1", "allowed_in": "Raman and infrared", "gruneisen_parameter": 0.05, "slope_cm-1_per_GPa": 0.7, "kinetic_energy_and_motion": "O 95%; stretches Ti–O"}, {"frequency_cm-1": 798, "symmetry": "A1", "allowed_in": "Raman and infrared", "gruneisen_parameter": 0.26, "slope_cm-1_per_GPa": 4.0, "kinetic_energy_and_motion": "O 92%; stretches Ti–O"}, {"frequency_cm-1": 830, "symmetry": "B1", "allowed_in": "Raman", "gruneisen_parameter": 0.0, "slope_cm-1_per_GPa": 0.0, "kinetic_energy_and_motion": "O 82%, Ti 17%; stretches Ti–O"}], "bulk_modulus_GPa": 53, "percent_change_of_axes_for_1_percent_of_volume": {"a": -0.11, "c": 1.22}}, "ground_state": {"method": "r²SCAN", "program": "dft", "energy_above_hull_meV_per_atom": 17, "magnetic_order": "none"}, "notes_on_the_results": {"notes": ["The lines at 60 and 168 cm⁻¹ move too unevenly on the two sides to have a single slope. Squeezing and stretching give Grüneisen parameters of 4.79 and 0.71 at 60 cm⁻¹; 5.10 and 2.76 at 168 cm⁻¹. Any other figure for such a line is the mean of the two sides', and counts as no value.", "A separate calculation of its harmonic spectrum, by frozen waves, found no imaginary mode at its own wavevectors."]}, "run_times": {"this_property": ["r²SCAN relaxation in a fixed cell, 7 runs (20 atoms, 192 k-points): from 19 s (5 steps) to 59 s (7 steps) on 16 vCPUs, summing to 3.6 min.", "r²SCAN DFPT Γ-point phonons with their ground state, 3 runs (20 atoms, 75 k-points): 50 to 67 s each on 16 vCPUs (AMD EPYC), summing to 3.0 min.", "Together these used 1.8 vCPU-hours."]}}